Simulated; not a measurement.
{"formula": "Ca2MgRuO6", "space_group": "P2_1/c", "property": "magnetic moments under pressure", "method": {"name": "r²SCAN, from cells of slightly less and more volume with the shape and atoms relaxed, at 0 K", "program": "dft", "known_error": "In our tests of r²SCAN on three strongly magnetic metals, the net moment's fall with pressure was within 12% of the measured one in two of them, but three times too small in YFe₂, and in 29 crystals whose d ln m/d ln V was 1 or more, another meta-GGA found no magnetic order in half, and typically differed by a factor of two in the rest."}, "notes": ["The remaining notes are on the crystal's structure and ground state.", "Without a U, r²SCAN can turn an insulating oxide or halide with moments into a metal.", "r²SCAN can give a metal moments that are too large, or that the real one lacks, and can choose the wrong order."], "caution": "The crystal's structure or ground state is in some doubt; see the notes after the results.", "values": {"log_moment_slope_with_log_volume": 0.07, "hydrostatic_bulk_modulus_GPa": 148}, "structure": {"cell": {"a": 5.368, "b": 5.527, "c": 9.341, "beta": 125.1}, "sites": [["Ca", "4e", 0.2609, 0.0545, 0.7483], ["Mg", "2a", 0, 0, 0], ["Ru", "2d", 0.5, 0, 0.5], ["O", "4e", 0.1716, 0.0244, 0.2586], ["O", "4e", 0.2563, 0.6962, 0.0446], ["O", "4e", 0.3559, 0.2148, 0.0472]], "relaxed_in": "r²SCAN", "starting_structure": "a calculated one from the Alexandria database"}, "ground_state": {"method": "r²SCAN", "program": "dft", "energy_above_hull_meV_per_atom": 0, "magnetic_order": "ferromagnetic"}, "notes_on_the_results": {"notes": ["With 2% less and more volume (steps of 0.02 in ln V), and the shape and atoms relaxed, in the same magnetic order, the pressure changes by +3.10 and −2.83 GPa, which is a bulk modulus of 148 GPa. Each 1% of volume changes a by 0.34%, b by 0.34% and c by 0.32%, and the angles too.", "The integral of the spin density's size, which is 0.21 μB per atom, changes by −0.13% when squeezed and by +0.14% when stretched, so d ln m/d ln V is 0.07. The net moment doesn't change.", "The remaining notes are on the crystal's structure and ground state.", "The ground state leaves out spin–orbit coupling, which is strong on Ru, and can change or remove the moments, and with them the order and any gap."]}, "run_times": {"this_property": ["r²SCAN relaxation in a fixed cell, 9 runs (20 atoms, 392 k-points, spin-polarised): from 49 s (2 steps) to 1.9 min (5 steps) on 16 vCPUs (AMD EPYC), summing to 11 min."]}}